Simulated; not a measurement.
{"formula": "Cu5Au4Al", "space_group": "P-1", "property": "electric field gradients and quadrupole couplings", "method": {"name": "r²SCAN", "program": "dft", "known_error": "These runs use's own PAW data, which differ from the ground state's."}, "notes": ["The gradients are for atoms at rest. Vzz is the tensor's principal value of largest size. A coupling is the size of eQVzz/h, for the isotope's tabulated quadrupole moment Q (Stone, IAEA, INDC(NDS)-0833, 2021). A site's number counts its element's sites in the structure's order.", "Spin–orbit coupling is left out, which can move the gradients at and beside Au. In our tests it moved some heavy elements' by next to nothing, and Bi's in Bi₂Se₃ by over half."], "caution": "Some of these results are doubtful; see the notes after them.", "values": {"sites": {"Cu1": {"Vzz_1e21_V_per_m2": 2.48, "asymmetry": 0.51, "isotope": "63Cu", "quadrupole_coupling_size_MHz": 13.2, "highest_NQR_line_MHz": 6.88}, "Cu2": {"Vzz_1e21_V_per_m2": 1.29, "asymmetry": 0.65, "isotope": "63Cu", "quadrupole_coupling_size_MHz": 6.85, "highest_NQR_line_MHz": 3.66}, "Cu3": {"Vzz_1e21_V_per_m2": 0.84, "asymmetry": 0.86, "isotope": "63Cu", "quadrupole_coupling_size_MHz": 4.48, "highest_NQR_line_MHz": 2.5}, "Au1": {"Vzz_1e21_V_per_m2": 5.93, "asymmetry": 0.83, "Vzz_axis": "at 32° to its shortest bond (to Al)", "isotope": "197Au", "quadrupole_coupling_size_MHz": 78.5, "highest_NQR_line_MHz": 43.6}, "Au2": {"Vzz_1e21_V_per_m2": 3.82, "asymmetry": 0.67, "Vzz_axis": "at 47° to its shortest bond (to Al)", "isotope": "197Au", "quadrupole_coupling_size_MHz": 50.5, "highest_NQR_line_MHz": 27.1}, "Al": {"Vzz_1e21_V_per_m2": 1.32, "asymmetry": 0.61, "isotope": "27Al", "quadrupole_coupling_size_MHz": 4.68, "highest_NQR_line_MHz": 1.32}}}, "structure": {"cell": {"a": 4.591, "b": 5.393, "c": 6.223, "alpha": 76.39, "beta": 74.41, "gamma": 77.51}, "sites": [["Cu", "1a", 0, 0, 0], ["Cu", "2i", 0.2155, 0.2857, 0.6101], ["Cu", "2i", 0.4061, 0.0939, 0.1922], ["Au", "2i", 0.1886, 0.7976, 0.6149], ["Au", "2i", 0.3744, 0.6067, 0.2023], ["Al", "1c", 0, 0.5, 0]], "relaxed_in": "r²SCAN", "starting_structure": "a calculated one from the Alexandria database"}, "ground_state": {"method": "r²SCAN", "program": "dft", "energy_above_hull_meV_per_atom": 10, "magnetic_order": "none"}, "notes_on_the_results": {"notes": ["By Löwdin's projections in the DFT code, Au1's d orbitals hold 9.72 electrons, and dxy + dx²−y² − (dxz + dyz)/2 − dz² is +0.01, with z along the axis of Vzz; Au2's d orbitals hold 9.71 electrons, and dxy + dx²−y² − (dxz + dyz)/2 − dz² is +0.01, with z along the axis of Vzz. These counts move charge from anions to cations, so they compare only between sites with like neighbours, and to about 0.03 electron. A positive imbalance makes Vzz more positive, but uneven p orbitals, which aren't counted, often outweigh it.", "The gradient at Au1 and Au2 is less sure than the known error says. Those of linear gold(I) were 11 to 38% too small, and those of square-planar gold(III) up to 1.9 mm/s off, most of all where the measured one is near zero.", "At Cu1, Cu2, Cu3 and Al, a coarser mesh of k-points may change the gradient by up to a quarter, or by 0.04 × 10²¹ V/m² where it is small.", "Where the asymmetry is near 1, Vzz's sign and axis say little."]}, "run_times": {"this_property": ["r²SCAN single point with electric field gradients (10 atoms, 2,772 k-points): 2.2 min on 16 vCPUs (Intel Xeon).", "r²SCAN single point with electric field gradients on a coarser k-mesh as a check (10 atoms, 1,350 k-points): 2.2 min on 16 vCPUs (Intel Xeon).", "r²SCAN single point (10 atoms, 672 k-points): 43 s on 16 vCPUs (AMD EPYC).", "Together these used 83 vCPU-minutes."]}}